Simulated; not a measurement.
{"formula": "LiAc2TcO6", "space_group": "P2_1/c", "property": "altermagnetism and spin splitting", "method": {"name": "r²SCAN", "program": "dft", "known_error": "Its classing of a given order agreed with a second analysis for all 137 antiferromagnets in our tests, so it is as sure as the calculated order and structure."}, "notes": ["These values belong to the calculated collinear order, which may well not be the real one, and another order would have others.", "The values leave out spin–orbit coupling.", "The remaining notes are on the crystal's structure and ground state.", "r²SCAN can choose the wrong magnetic order, or give one to a crystal that really has none."], "caution": "The crystal's structure or ground state is in some doubt; see the notes after the results.", "values": {"is_altermagnet": false, "largest_spin_moment_within_a_sphere_μB": 1.06, "best_other_order_less_best_altermagnet_meV_per_magnetic_atom": -26}, "structure": {"cell": {"a": 5.738, "b": 5.644, "c": 9.768, "beta": 126.15}, "sites": [["Li", "2a", 0, 0, 0], ["Ac", "4e", 0.2525, 0.0132, 0.7485], ["Tc", "2d", 0.5, 0, 0.5], ["O", "4e", 0.1984, 0.002, 0.2594], ["O", "4e", 0.2758, 0.7305, 0.035], ["O", "4e", 0.3065, 0.2463, 0.0311]], "relaxed_in": "r²SCAN", "starting_structure": "a calculated one from the Alexandria database"}, "ground_state": {"method": "r²SCAN", "program": "dft", "energy_above_hull_meV_per_atom": 0, "magnetic_order": "antiferromagnetic"}, "notes_on_the_results": {"notes": ["In the calculated order, spins are opposed in 3/5 of the Tc–Tc pairs at 5.64 Å and in all at 5.74 Å. The real crystal's pattern can be another.", "It isn't an altermagnet, since a translation takes one spin's atoms to the other's, which makes the two spins' bands the same at every k-point. Of the orders that were searched, the best altermagnet lies 26 meV per Tc higher. That compares the best order of each sort on the structure and k-points of the search's rougher runs, and so leaves out what each gains by relaxing.", "The remaining notes are on the crystal's structure and ground state.", "In its magnetic order, a distortion shifts atoms by up to 0.01 Å, which is averaged out in the structure that is given.", "The ground state's band edges weren't searched for again with spin–orbit coupling, so its gap with that may be too wide.", "Without a U, the gap in r²SCAN of a compound with moments on an open d shell can be several times too narrow."]}}